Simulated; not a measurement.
{"formula": "NaUIBr4", "space_group": "C2/m", "property": "magnetic ordering temperature, exchange couplings and magnons", "method": {"name": "r²SCAN+U (U = 1 eV on uranium) fit to collinear orders' energies, with a classical Monte Carlo", "program": "The DFT code and UppASD 6.0.2", "known_error": "Our tests had too few crystals with such spins to give its error."}, "notes": ["These values belong to the calculated collinear order, which may well not be the real one, and another order would have others.", "The couplings are from the energies of collinear orders, with the relaxed crystal held. 14 runs were made, in cells of up to 28 atoms. The k-meshes have 9 to 18 points.", "The Curie–Weiss temperature is much rougher than an ordering temperature, and can have the wrong sign where couplings compete.", "With the same couplings, quantum spins S would have mean-field and Curie–Weiss temperatures (S + 1)/S times as large as these classical ones.", "With a U the couplings and magnons may still be too strong. Classical spins order too low, which can hide that in the temperature.", "The remaining notes are on the crystal's structure and ground state.", "The ground state's moments on uranium are the spins alone, without the orbital moments that spin–orbit coupling brings. The real moments on uranium, and their order, may be quite different, or they may vanish.", "In our tests on UO₂, CeO₂ and CeF₃, the gap in r²SCAN+U was about 1 to 3 eV too narrow (against the measured gaps in Chen and Kaltsoyannis, J. Phys. Chem. C 126, 11426, 2022; Lukens et al., Chemical Science, 2023; and Itoh et al., Journal of Luminescence, 2009).", "With spin–orbit coupling a gap in r²SCAN+U is usually too narrow, so it needn't be nearer the real one than the gap without.", "r²SCAN+U can choose the wrong magnetic order, or give one to a crystal that really has none."], "caution": "Some of these results are doubtful; see the notes after them.", "values": {"neel_temperature_K": null}, "structure": {"cell": {"a": 12.997, "b": 9.354, "c": 10.585, "beta": 112.14}, "sites": [["Na", "4i", 0.1155, 0, 0.3954], ["U", "4i", 0.3621, 0, 0.7875], ["I", "4i", 0.3763, 0, 0.0868], ["Br", "4i", 0.1281, 0, 0.6794], ["Br", "4i", 0.3608, 0, 0.5289], ["Br", "8j", 0.1297, 0.2082, 0.1985]], "relaxed_in": "r²SCAN+U (U = 1 eV on uranium)", "starting_structure": "a calculated one from the Alexandria database"}, "ground_state": {"method": "r²SCAN+U", "program": "dft", "energy_above_hull_meV_per_atom": 40, "magnetic_order": "antiferromagnetic", "kind_of_order_is_decided_in_this_method": false}, "notes_on_the_results": {"notes": ["The fit is too poor for any of the figures below to be given as a value. Such a misfit comes from couplings of more than two spins, from orbitals that are filled differently in different orders, or from longer couplings than could be fitted.", "They are fitted to E = −Σ J e·e over pairs of unit vectors, so a positive J favours parallel spins. There are 6 couplings, out to 9.1 Å, which take in those of longer bonds. Of the couplings, 5 are too small to tell from none, and taken as none. The fit misses the energies by 0.09 meV per spin, where those energies span 1.3 meV per spin. The spins are U 2.0 μB, by the orders' net moments. Spin–orbit coupling is left out, and the functional describes the f moments of U badly, so what follows may be far from the truth.", "The chief couplings in meV, each with the first atom's number of such neighbours: U–U +1.13 (1 at 4.58 Å).", "All of one atom's couplings add up to: U +1.13 meV.", "In the model this order is stable against every small turn, so no spiral, canting or other order lies lower.", "In a classical Monte Carlo (UppASD) it is disordered even at a twenty-fifth of the 4.4 K of mean field, so no ordering temperature or magnons are given. Its couplings of over a twentieth of the strongest join the spins only into small groups. The Curie–Weiss temperature is +4.4 K for these classical spins.", "The remaining notes are on the crystal's structure and ground state.", "The magnetic order is undecided, since the lowest states are too close to rank with confidence.", "The ground state's band edges weren't searched for again with spin–orbit coupling, so its gap with that may be too wide."]}, "run_times": {"this_property": ["r²SCAN+U single point, 12 runs (28 atoms, spin-polarised): from 59 s (9 k-points) to 2.3 min (12 k-points) on 16 vCPUs (Intel Xeon), summing to 18 min.", "r²SCAN+U single point, 2 runs (14 atoms, 18 k-points, spin-polarised): 1.7 to 2.6 min each on 4 vCPUs (Intel Xeon).", "UppASD, classical Heisenberg Monte Carlo temperature scan with the model's ground state and spin waves (4 spins and 2 couplings per cell, supercells of some thousands of spins): 6 s on 16 vCPUs (AMD EPYC).", "Together these used 5.1 vCPU-hours."]}}